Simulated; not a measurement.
{"formula": "Ba5Sb4", "space_group": "Cmce", "property": "Bader charges", "method": {"name": "r²SCAN+rVV10, with Bader's analysis of the density", "program": "our DFT code", "known_error": "In our tests on over 100 crystals, our DFT code's and VASP's mean charges of an element differed by 0.01 e in the median, and by about 0.3 e at most, in perchlorates, where our DFT code's match a calculation with all the electrons."}, "notes": ["Sites are numbered by element in the order of the structure's list, and are given only where an element's atoms differ by 0.05 e or more.", "A Bader charge is not an oxidation state: in a salt it's usually smaller, and in an alloy it also counts how the atoms share the space.", "Our own script averages the atoms' charges, and gives any maximum of the density on a bond between two like atoms of a non-metal or metalloid to those atoms.", "The values leave out spin–orbit coupling."], "caution": "The crystal's structure or ground state is in some doubt; see the notes after the results.", "values": {"mean_charges_e": {"Ba": 1.27, "Sb": -1.58}, "charges_of_unlike_sites_e": {"Sb1": -1.84, "Sb2": -1.32}, "mean_basin_volumes_Å3": {"Ba": 31.0, "Sb": 52.8}}, "structure": {"cell": {"a": 17.788, "b": 9.055, "c": 9.102}, "sites": [["Ba", "4a", 0, 0, 0], ["Ba", "16g", 0.1462, 0.1697, 0.3342], ["Sb", "8d", 0.1988, 0, 0], ["Sb", "8f", 0, 0.1128, 0.6127]], "relaxed_in": "r²SCAN+rVV10", "starting_structure": "a calculated one from the Materials Project"}, "ground_state": {"method": "r²SCAN+rVV10", "program": "our DFT code", "energy_above_hull_meV_per_atom": 0, "magnetic_order": "none"}, "notes_on_the_results": {"notes": ["The remaining notes are on the crystal's structure and ground state.", "The crystal's relaxation began in space group Pnma with 36 atoms in the primitive cell, and ended within 0.03 Å of the higher symmetry of space group Cmce.", "In r²SCAN+rVV10, a gap as narrow as this crystal's is often half the real one, or less."]}, "run_times": {"this_property": ["Our DFT code, r²SCAN+rVV10 single point with Bader charges (18 atoms, 72 k-points): 29 s on 16 vCPUs (AMD EPYC)."]}}